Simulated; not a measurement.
{"formula": "NbNiCuZn", "space_group": "P4mm", "property": "electric field gradients and quadrupole couplings", "method": {"name": "r²SCAN", "program": "our DFT code", "known_error": "In our tests on 74 crystals, 83 quadrupole couplings of various elements lay typically 10% from the measured ones, and within 25% four times in five, though small ones can be far off."}, "notes": ["The gradients are for atoms at rest. Vzz is the tensor's principal value of largest size. A coupling is the size of eQVzz/h, for the isotope's tabulated quadrupole moment Q (Stone, IAEA, INDC(NDS)-0833, 2021).", "The gradient at Ni is less sure than the known error says. In our repeats of gradients over 0.3 × 10²¹ V/m² that passed our other checks, our DFT code's and VASP's sizes differed by over a quarter at 17 of 48 sites of Ni and 12 of 44 of Ir, against 4% of all others."], "caution": "Some of these results are doubtful; see the notes after them.", "values": {"sites": {"Nb": {"Vzz_1e21_V_per_m2": -2.92, "asymmetry": 0.0, "isotope": "93Nb", "quadrupole_coupling_size_MHz": 22.6, "highest_NQR_line_MHz": 3.77}, "Ni": {"Vzz_1e21_V_per_m2": 0.41, "asymmetry": 0.0, "isotope": "61Ni", "quadrupole_coupling_size_MHz": 1.61, "highest_NQR_line_MHz": 0.803}, "Cu": {"Vzz_1e21_V_per_m2": -0.58, "asymmetry": 0.0, "Vzz_axis": "along c", "isotope": "63Cu", "quadrupole_coupling_size_MHz": 3.07, "highest_NQR_line_MHz": 1.54}, "Zn": {"Vzz_1e21_V_per_m2": -0.13, "asymmetry": 0.0, "isotope": "67Zn", "quadrupole_coupling_size_MHz": 0.378, "highest_NQR_line_MHz": 0.113}}}, "structure": {"cell": {"a": 2.748, "c": 7.006}, "sites": [["Nb", "1a", 0, 0, 0], ["Ni", "1b", 0.5, 0.5, 0.2616], ["Cu", "1b", 0.5, 0.5, 0.7158], ["Zn", "1a", 0, 0, 0.482]], "relaxed_in": "r²SCAN", "starting_structure": "a calculated one from the Alexandria database"}, "ground_state": {"method": "r²SCAN", "program": "our DFT code", "energy_above_hull_meV_per_atom": 67, "magnetic_order": "none"}, "notes_on_the_results": {"notes": ["By Löwdin's projections, Cu's d orbitals hold 9.73 electrons, and dxy + dx²−y² − (dxz + dyz)/2 − dz² is +0.02, with z along the axis of Vzz. These counts move charge from anions to cations, so they compare only between sites with like neighbours, and to about 0.03 electron. A positive imbalance makes Vzz more positive, but uneven p orbitals, which aren't counted, often outweigh it.", "At Nb, Ni and Zn, a coarser mesh of k-points may change the gradient by up to a quarter, or by 0.04 × 10²¹ V/m² where it is small."]}, "run_times": {"this_property": ["Our DFT code, r²SCAN single point with electric field gradients (4 atoms, 18,502 k-points): 61 s on 16 vCPUs (Intel Xeon).", "Our DFT code, r²SCAN single point with electric field gradients (4 atoms, 7,056 k-points): 82 s on 4 vCPUs (Intel Xeon).", "Our DFT code, r²SCAN single point (4 atoms, 3,888 k-points): 64 s on 4 vCPUs (Intel Xeon).", "Together these used 26 vCPU-minutes."]}}